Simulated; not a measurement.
{"formula": "MgPd5Ag4", "space_group": "P4/mmm", "property": "electric field gradients and quadrupole couplings", "method": {"name": "r²SCAN", "program": "our DFT code", "known_error": "In our tests on 74 crystals, 83 quadrupole couplings of various elements lay typically 10% from the measured ones, and within 25% four times in five, though small ones can be far off."}, "notes": ["The gradients are for atoms at rest. Vzz is the tensor's principal value of largest size. A coupling is the size of eQVzz/h, for the isotope's tabulated quadrupole moment Q (Stone, IAEA, INDC(NDS)-0833, 2021). A site's number counts its element's sites in the structure's order."], "caution": "Some of these results are doubtful; see the notes after them.", "structure": {"cell": {"a": 3.15, "c": 16.105}, "sites": [["Mg", "1a", 0, 0, 0], ["Pd", "1d", 0.5, 0.5, 0.5], ["Pd", "2h", 0.5, 0.5, 0.0934], ["Pd", "2h", 0.5, 0.5, 0.2978], ["Ag", "2g", 0, 0, 0.198], ["Ag", "2g", 0, 0, 0.3992]], "relaxed_in": "r²SCAN", "starting_structure": "a calculated one from the Alexandria database"}, "values": {"sites": {"Mg": {"Vzz_1e21_V_per_m2": 0.34, "asymmetry": 0.0, "Vzz_axis": "along c", "isotope": "25Mg", "quadrupole_coupling_size_MHz": 1.61, "highest_NQR_line_MHz": 0.484}, "Pd1": {"Vzz_1e21_V_per_m2": 0.42, "asymmetry": 0.0, "isotope": "105Pd", "quadrupole_coupling_size_MHz": 6.77, "highest_NQR_line_MHz": 2.03}, "Pd2": {"Vzz_1e21_V_per_m2": -0.91, "asymmetry": 0.0, "isotope": "105Pd", "quadrupole_coupling_size_MHz": 14.5, "highest_NQR_line_MHz": 4.36}, "Pd3": {"Vzz_1e21_V_per_m2": 0.67, "asymmetry": 0.0, "isotope": "105Pd", "quadrupole_coupling_size_MHz": 10.6, "highest_NQR_line_MHz": 3.19}, "Ag1": {"Vzz_1e21_V_per_m2": 0.39, "asymmetry": 0.0}, "Ag2": {"Vzz_1e21_V_per_m2": -0.03}}}, "ground_state": {"method": "r²SCAN", "program": "our DFT code", "energy_above_hull_meV_per_atom": 35, "magnetic_order": "none"}, "notes_on_the_results": {"notes": ["The gradient at Pd1, Pd2 and Pd3 is what is left of large parts that cancel. In our repeats of gradients over 0.3 × 10²¹ V/m² that passed our other checks, our DFT code's and VASP's sizes differed by over a quarter at 3 of 36 sites of Pd and 12 of 55 of Pt.", "At Pd1, Pd2, Pd3, Ag1 and Ag2, a coarser mesh of k-points may change the gradient by up to a quarter, or by 0.04 × 10²¹ V/m² where it is small.", "At Ag2 the asymmetry comes out as 0.00. Only Vzz is given as a value, and it shows only that the gradient is near zero, since in a metal so small a one may be mostly the k-mesh's noise."]}, "run_times": {"this_property": ["Our DFT code, r²SCAN single point with electric field gradients (10 atoms, 2,592 k-points): 15 s on 16 vCPUs (AMD EPYC).", "Our DFT code, r²SCAN single point with electric field gradients (10 atoms, 1,176 k-points): 32 s on 4 vCPUs (AMD EPYC).", "Together these used 6.1 vCPU-minutes."]}}